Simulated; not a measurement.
{"formula": "GeRuS", "space_group": "Pmn2_1", "property": "refractive index and optical absorption", "method": {"name": "r²SCAN by independent particles, moved to HSE06's gap, without excitons, local fields, phonons or spin–orbit coupling", "program": "dft", "known_error": "In our tests on 54 crystals with direct gaps over 1.2 eV, it missed the refractive index measured below the gap by 3% on average, while Abbe numbers were about a quarter too high, and absorption near the edge was often only half the measured."}, "notes": ["The onsets share the error of HSE06's gap. In our tests on 13 compounds of Ru, Rh or Os without moments, to which it gave under 2.3 eV, HSE06's gap was always wider than the measured one, by 0.35 eV on average.", "Coordinates of k are in the reciprocal axes of the conventional cell."], "caution": "Some of these results are doubtful; see the notes after them.", "values": {"refractive_index_at_long_wavelengths": 3.88, "electronic_permittivity": 15.1, "refractive_index_at_589_nm": 5.09, "refractive_index_at_589_nm_by_polarisation": {"along a": 5.33, "along b": 5.15, "along c": 4.79}, "birefringence_at_long_wavelengths": 0.227, "birefringence_at_589_nm": 0.548, "abbe_number": null, "onset_of_direct_absorption_at_1_per_μm_eV": 1.75, "onset_above_band_gap_eV": 0.34, "onset_of_direct_absorption_at_10_per_μm_eV": 2.07, "direct_absorption_at_589_nm_per_μm": 12, "efficiency_of_an_ideal_solar_cell_0.5_μm_thick_by_direct_absorption_percent": 21.1}, "structure": {"cell": {"a": 8.892, "b": 6.09, "c": 5.286}, "sites": [["Ge", "2a", 0, 0.1053, 0], ["Ge", "4b", 0.1599, 0.6051, 0.1683], ["Ru", "2a", 0, 0.7513, 0.811], ["Ru", "4b", 0.1678, 0.2412, 0.3454], ["S", "2a", 0, 0.3654, 0.657], ["S", "4b", 0.1737, 0.869, 0.5116]], "relaxed_in": "r²SCAN", "starting_structure": "a calculated one from the Alexandria database"}, "ground_state": {"method": "r²SCAN", "program": "dft", "energy_above_hull_meV_per_atom": 0, "magnetic_order": "none"}, "notes_on_the_results": {"notes": ["Every transition is moved up by 0.70 eV, which makes the least direct gap 1.71 eV, as in HSE06. The band gap in HSE06 is 1.41 eV, and without phonons nothing is absorbed between the two.", "The transition across r²SCAN's least direct gap, at a point near k = (0.21, 0.27, 0), is weak: its Kane energy 2|p|²/m is 0.09 eV, as a mean over polarisations (0.05 along a, 0.21 along b and 0.02 along c). The first transition at that point whose mean Kane energy is 1 eV or more lies 1.72 eV higher.", "Some polarisation reaches 1 per μm at 1.72 eV, and at 1.85 eV all of them do, a spread of 0.13 eV. By axis, it is first reached at 1.79 eV along a, 1.72 eV along b and 1.85 eV along c.", "Up to 9 eV, the mean ε₂, smoothed, has a peak of 20 at 3.8 eV.", "Light of 589 nm lies above the direct gap, so the index there is the real part of a complex one, which we haven't tested and which can change fast with the wavelength. The mean index doesn't rise from 656 nm to 486, where it is 4.78 and 4.47, so it has no Abbe number.", "Sunlight (AM1.5G) offers 32.6 mA/cm² above the band gap of 1.41 eV, of which a film 500 nm thick on a mirror, with no reflection at its front, absorbs 20.9 by direct transitions. With only the radiative loss of a perfect absorber with that gap, a film's efficiency would be 21.1%. With so indirect a gap a real film also absorbs with a phonon's help, as silicon does, and could be far more efficient.", "Spin–orbit coupling, which is left out, narrows the band gap by 0.06 eV, and may move the onsets by as much.", "The remaining notes are on the crystal's structure and ground state.", "At its size, the gap in r²SCAN is typically 20 to 40% too narrow, by our tests, and can be under half the real one."]}, "run_times": {"this_property": ["HSE06 single point with band energies (18 atoms, 75 k-points, bands at 10 k-points): 2.2 min on 16 vCPUs (AMD EPYC).", "r²SCAN single point with independent-particle optics, 2 runs (18 atoms, 120 k-points): 69 s (1 k-point for the optics, 55 empty bands) and 18 min (89 empty bands) on 4 vCPUs (AMD EPYC).", "Together these used 1.8 vCPU-hours."]}}